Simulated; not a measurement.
{"formula": "AuInSe2", "space_group": "P4_2/m", "property": "lattice thermal conductivity", "of": {"temperature_K": 300}, "method": {"name": "the phonons' Boltzmann equation with three-phonon, four-phonon and isotope scattering, and wave-like tunnelling between branches, on forces from r²SCAN+rVV10", "program": "The DFT code, phono3py 4.13 and FourPhonon 1.3, with our own scripts for the force constants", "known_error": "In our test of r²SCAN near 300 K on 44 crystals that are bonded in three dimensions, it lay typically 13% above single crystals' measured values and 50% above polycrystals', and one in ten was off by a factor of 2."}, "notes": ["The crystal is taken as perfectly ordered, and any mixing of its elements on one kind of site, as in a solid solution, would usually lower the conductivity, and greatly if their masses differ widely.", "The conductivity is a mean over directions, for the perfect lattice as it is at 0 K, whether or not that survives to this temperature.", "The force constants were fitted to the forces in 140 randomly displaced supercells, with Born charges found by perturbation theory with r²SCAN.", "The strongest bonds set the cubic forces' share, which says little of a loosely held atom.", "The carriers' medians are weighted by the heat that each mode carries, and that of the free path needn't be the product of the other two. These medians follow whichever modes still carry the heat, so more scattering can raise them.", "The carriers' speed along a direction is only its part that way, and the figures that name no direction are of the mean.", "Branches are counted from the lowest at each wavevector.", "The phonons' mesh has 1,331 wavevectors, and a listed mode's share of the heat is that of all its equivalent wavevectors together. The modes nearest Γ also stand for the longer waves that the mesh misses, so their shares, and those of the lowest frequencies, depend on the mesh. The four-phonon rates are sampled at random, so the lifetime and share of a mode that is scattered mostly that way can be far off.", "Tunnelling between branches is in the conductivity, and is left out of the shares of the heat and of the medians.", "Wavevectors q are in the reciprocal axes of the conventional cell.", "The values leave out spin–orbit coupling.", "The remaining notes are on the crystal's structure and ground state.", "The gap in r²SCAN+rVV10 is typically 20 to 30% too narrow, by our tests."], "caution": "The crystal's structure or ground state is in some doubt; see the notes after the results.", "structure": {"cell": {"a": 5.904, "c": 6.926}, "sites": [["Au", "2c", 0, 0.5, 0], ["In", "2e", 0, 0, 0.25], ["Se", "4j", 0.2753, 0.1963, 0]], "relaxed_in": "r²SCAN+rVV10", "starting_structure": "a calculated one from the Open Quantum Materials Database"}, "values": {"conductivity_W_per_m_K": 1.1, "conductivity_by_axis_W_per_m_K": {"a": 0.66, "b": 0.66, "c": 1.9}, "isotopically_pure_conductivity_W_per_m_K": 1.1, "conductivity_in_100_nm_grains_W_per_m_K": 0.91, "conductivity_by_axis_within_one_100_nm_grain_W_per_m_K": {"a": 0.58, "b": 0.58, "c": 1.6}, "frequency_below_which_heat_is_carried_in_100_nm_grains_cm-1": {"50%": 28, "90%": 109}, "percent_of_heat_by_the_lowest_three_branches_in_100_nm_grains": 52, "lattice_thermal_diffusivity_mm2_per_s": 0.83, "isochoric_heat_capacity_MJ_per_m3_K": 1.32, "heat_carriers": {"median_free_path_nm": 9.9, "median_speed_km_per_s": 1.4, "median_lifetime_ps": 8.0, "percent_of_heat_capacity_that_carries_half_the_heat": 2.8}, "heat_carriers_along_the_best_direction": {"median_speed_km_per_s": 1.7, "median_lifetime_ps": 8.1, "percent_of_heat_capacity_that_carries_half_the_heat": 1.3}, "heat_carriers_along_the_worst_direction": {"median_speed_km_per_s": 0.77, "median_lifetime_ps": 7.9, "percent_of_heat_capacity_that_carries_half_the_heat": 1.5}, "frequency_below_which_heat_is_carried_cm-1": {"50%": 25, "90%": 104}, "percent_of_heat_by_frequency_cm-1": {"0 to 20": 42, "20 to 40": 25, "40 to 60": 8, "60 to 80": 5, "80 to 100": 6, "100 to 120": 10, "over 120": 4}, "percent_of_heat_by_branch": {"1": 19, "2": 20, "3": 19, "4": 5, "5": 5, "6": 3, "7 to 24": 29}, "modes_that_carry_the_most_heat": [{"branch": 3, "at": "q = (1/11, 0, 1/11)", "equivalent_wavevectors": 8, "frequency_cm-1": 13, "speed_km_per_s": 2.5, "lifetime_ps": 44, "percent_of_heat": 4.5}, {"branch": 3, "at": "q = (0, 0, 1/11)", "equivalent_wavevectors": 2, "frequency_cm-1": 12, "speed_km_per_s": 2.8, "lifetime_ps": 73, "percent_of_heat": 2.3}, {"branch": 2, "at": "q = (1/11, 1/11, 1/11)", "equivalent_wavevectors": 8, "frequency_cm-1": 12, "speed_km_per_s": 1.8, "lifetime_ps": 39, "percent_of_heat": 1.9}, {"branch": 3, "at": "q = (1/11, 0, 2/11)", "equivalent_wavevectors": 8, "frequency_cm-1": 24, "speed_km_per_s": 2.5, "lifetime_ps": 20, "percent_of_heat": 1.6}, {"branch": 2, "at": "q = (2/11, 1/11, 1/11)", "equivalent_wavevectors": 8, "frequency_cm-1": 14, "speed_km_per_s": 2.0, "lifetime_ps": 29, "percent_of_heat": 1.5}, {"branch": 3, "at": "q = (1/11, 1/11, 2/11)", "equivalent_wavevectors": 8, "frequency_cm-1": 25, "speed_km_per_s": 2.4, "lifetime_ps": 19, "percent_of_heat": 1.3}, {"branch": 2, "at": "q = (1/11, 2/11, 1/11)", "equivalent_wavevectors": 8, "frequency_cm-1": 14, "speed_km_per_s": 2.0, "lifetime_ps": 26, "percent_of_heat": 1.2}, {"branch": 1, "at": "q = (2/11, 0, 1/11)", "equivalent_wavevectors": 8, "frequency_cm-1": 13, "speed_km_per_s": 1.7, "lifetime_ps": 31, "percent_of_heat": 1.2}], "heat_capacity_weighted_anharmonic_linewidth_percent_of_frequency": 3.7, "cubic_forces_at_classical_thermal_displacements_percent_of_harmonic": 22, "four_phonon_percent_of_heat_carrying_phonons_scattering": 16, "tunnelling_percent_of_conductivity": 9}, "ground_state": {"method": "r²SCAN+rVV10", "program": "dft", "energy_above_hull_meV_per_atom": 64, "magnetic_order": "none"}, "notes_on_the_results": {"notes": ["The conductivity would be 20% higher without four-phonon scattering, and 1% higher in the relaxation-time approximation.", "Our own correction for the longest sound waves, which phono3py's mesh samples poorly, gives 6% of the conductivity.", "The grains' walls are taken to scatter every phonon. The conductivity in grains includes 0.09 W/(m K) of tunnelling, which was calculated again with the walls' scattering added to the modes' widths. The values by axis within one grain include tunnelling.", "Tunnelling isn't calculated again for the mean values without four-phonon scattering and with one isotope of each element, but is held at 0.09 W/(m K).", "By the fitted force constants, the lowest optical mode at Γ is 36 cm⁻¹, moving the atoms mostly perpendicular to c, with 63% of its kinetic energy on Au and 30% on Se; and the lowest mode of the waves that double the cell, at M, is 13 cm⁻¹, moving the atoms mostly perpendicular to c, with 57% of its kinetic energy on Au and 43% on Se. Under 40 cm⁻¹ the fit can be off by tens of cm⁻¹, and can hide a weak instability. A mode can be low because its atoms are heavy, so these shares needn't show which atom is held most loosely.", "A separate calculation of its harmonic spectrum, by frozen waves, found no imaginary mode at its own wavevectors.", "The remaining notes are on the crystal's structure and ground state.", "Another structure of this formula, one from OQMD in space group I-42m, lies 49 meV per atom below the crystal."]}, "run_times": {"this_property": ["Drawing of randomly displaced supercells: 1 s on 4 vCPUs (AMD EPYC).", "r²SCAN+rVV10 single point, 128 runs: from 8 s (24 atoms, 12 k-points) to 29 s (40 atoms, 2×2×2 k-mesh) on 16 vCPUs, summing to 29 min.", "r²SCAN+rVV10 single point, 16 runs (24 atoms): from 18 s (2×2×2 k-mesh) to 44 s (9 k-points) on 4 vCPUs, summing to 7.9 min.", "r²SCAN DFPT permittivity and Born charges with their ground state (8 atoms, 64 k-points, further k-points of its own for the field's response): 13 s on 16 vCPUs (AMD EPYC).", "phono3py and FourPhonon, phonon Boltzmann transport with three-phonon scattering and randomly sampled four-phonon processes, after a fit of force constants to given forces (8 atoms, 1,331 three-phonon q-points): 4.4 min on 16 vCPUs (AMD EPYC).", "Together these used 9.4 vCPU-hours."]}}